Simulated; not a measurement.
{"formula": "BiRhF6", "space_group": "R-3", "property": "refractive index and optical absorption", "method": {"name": "r²SCAN by independent particles, moved to HSE06's gap, without excitons, local fields, phonons or spin–orbit coupling", "program": "dft", "known_error": "In our tests on 54 crystals with direct gaps over 1.2 eV, it missed the refractive index measured below the gap by 3% on average, while Abbe numbers were about a quarter too high, and absorption near the edge was often only half the measured."}, "notes": ["If p, d or f levels of Bi form a band edge, spin–orbit coupling mixes them, which can brighten a weak or forbidden transition, though not one that parity forbids.", "If this gap lies between the filled and the empty d levels of Rh, excitations within that shell can absorb light far below it.", "The onsets share the error of HSE06's gap. In our tests on 13 compounds of Ru, Rh or Os without moments, to which it gave under 2.3 eV, HSE06's gap was always wider than the measured one, by 0.35 eV on average.", "Coordinates of k are in the reciprocal axes of the conventional cell.", "The remaining notes are on the crystal's structure and ground state.", "Without spin–orbit coupling, the gap in r²SCAN of a compound of Pb, Bi or Po can be far wider than the real one, as it is in PbTe and Bi₂Te₃.", "With spin–orbit coupling a gap in r²SCAN is usually too narrow, so it needn't be nearer the real one than the gap without."], "caution": "Some of these results are doubtful; see the notes after them.", "values": {"refractive_index_at_long_wavelengths": 1.75, "electronic_permittivity": 3.06, "refractive_index_at_589_nm": 1.78, "refractive_index_at_589_nm_by_polarisation": {"across c": 1.77, "along c": 1.81}, "birefringence_at_long_wavelengths": 0.035, "birefringence_at_589_nm": 0.04, "abbe_number": 29, "onset_of_direct_absorption_at_1_per_μm_eV": 4.1, "onset_above_band_gap_eV": 0.41, "onset_of_direct_absorption_at_10_per_μm_eV": 4.25, "direct_absorption_at_589_nm_per_μm": 0, "efficiency_of_an_ideal_solar_cell_0.5_μm_thick_by_direct_absorption_percent": 0.0}, "structure": {"cell": {"a": 5.232, "c": 14.912}, "sites": [["Bi", "3a", 0, 0, 0], ["Rh", "3b", 0, 0, 0.5], ["F", "18f", -0.0088, 0.3009, 0.5784]], "relaxed_in": "r²SCAN", "starting_structure": "a calculated one from the Alexandria database"}, "ground_state": {"method": "r²SCAN", "program": "dft", "energy_above_hull_meV_per_atom": 53, "magnetic_order": "none"}, "notes_on_the_results": {"notes": ["Every transition is moved up by 1.77 eV, which makes the least direct gap 4.09 eV, as in HSE06. The band gap in HSE06 is 3.69 eV, and without phonons nothing is absorbed between the two.", "The transition across r²SCAN's least direct gap, at the zone-boundary point k = (0.5, 0, 0.5), is forbidden or nearly so: its Kane energy 2|p|²/m is under 0.01 eV. The first transition at that point whose mean Kane energy is 1 eV or more lies 2.03 eV higher.", "The polarisations' onsets lie close together: their spread, from where one reaches 1 per μm to where all do, is 0.04 eV.", "Up to 11 eV, the mean ε₂, smoothed, has 5 peaks, of which the lowest in energy and the most prominent are 1.3 at 4.5 eV, 2.6 at 6.4 eV, 5.0 at 9.2 eV and 2.7 at 10.3 eV.", "Spin–orbit coupling, which is left out, narrows the least direct gap by 0.28 eV, and may move the onsets by as much."]}, "run_times": {"this_property": ["HSE06 single point with band energies (8 atoms, 98 k-points, bands at 2 k-points): 14 s on 16 vCPUs (AMD EPYC).", "r²SCAN single point with independent-particle optics, 2 runs (8 atoms, 162 k-points): 10 s (1 k-point for the optics, 18 empty bands) and 7.1 min (31 empty bands) on 4 vCPUs (AMD EPYC).", "Together these used 33 vCPU-minutes."]}}